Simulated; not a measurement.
{"formula": "ScCo2As2", "space_group": "P4/nmm", "property": "Bader charges", "method": {"name": "r²SCAN, with Bader's analysis of the density", "program": "our DFT code", "known_error": "In our tests on over 100 crystals, our DFT code's and VASP's mean charges of an element differed by 0.01 e in the median, and by about 0.3 e at most, in perchlorates, where our DFT code's match a calculation with all the electrons."}, "notes": ["Sites are numbered by element in the order of the structure's list, and are given only where an element's atoms differ by 0.05 e or more.", "A Bader charge is not an oxidation state: in a salt it's usually smaller, and in an alloy it also counts how the atoms share the space.", "Our own script averages the atoms' charges, and gives any maximum of the density on a bond between two like atoms of a non-metal or metalloid to those atoms.", "Electrons between the atoms, as in an electride, count as an atom's unless the density has a maximum there.", "The remaining notes are on the crystal's structure and ground state.", "r²SCAN puts the magnetic metals Cr, Fe and Co too low in energy beside many of their compounds, so one that has been made can seem unstable, most of all where that element is among its competing phases.", "r²SCAN can give a metal moments that are too large, or that the real one lacks, and can choose the wrong order."], "caution": "The crystal's structure or ground state is in some doubt; see the notes after the results.", "values": {"mean_charges_e": {"Sc": 1.62, "Co": -0.21, "As": -0.61}, "charges_of_unlike_sites_e": {"Co1": -0.1, "Co2": -0.31, "As1": -0.42, "As2": -0.79}, "mean_basin_volumes_Å3": {"Sc": 11.4, "Co": 12.8, "As": 17.9}}, "structure": {"origin_choice": 2, "cell": {"a": 3.995, "c": 9.145}, "sites": [["Sc", "2c", 0.25, 0.25, 0.2503], ["Co", "2a", 0.75, 0.25, 0], ["Co", "2c", 0.25, 0.25, 0.6185], ["As", "2b", 0.75, 0.25, 0.5], ["As", "2c", 0.25, 0.25, 0.865]], "relaxed_in": "r²SCAN", "starting_structure": "a calculated one from the Alexandria database"}, "ground_state": {"method": "r²SCAN", "program": "our DFT code", "energy_above_hull_meV_per_atom": 166, "magnetic_order": "ferromagnetic", "kind_of_order_is_decided_in_this_method": false}, "notes_on_the_results": {"notes": ["The remaining notes are on the crystal's structure and ground state.", "The magnetic order is undecided, since the lowest states are too close to rank with confidence."]}, "run_times": {"this_property": ["Our DFT code, r²SCAN single point with Bader charges (10 atoms, 1,024 k-points, spin-polarised): 74 s on 16 vCPUs (Intel Xeon)."]}}